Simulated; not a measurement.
{"material": "Ca on AlGaSb₂(110)", "family": "semiconductors under one contact", "design": {"semiconductor": "AlGaSb2", "face": "(110)", "contact": "Ca"}, "name": "Ca on AlGaSb₂(110)", "semiconductor": "AlGaSb2", "semiconductor_face": "(110)", "contact": "Ca", "contact_structure": "fcc", "contact_space_group": "Fm-3m", "spin": "none, so any magnetic order is left out", "terminating_element": null, "segregated_element": null, "method": "Periodic cells of alternating semiconductor and contact, each with two interfaces and its own orientation of the contact, which takes the strain. The learned potential PET-MAD chose each cell's endings and arrangement. Our DFT code then relaxed all but the semiconductor's middle in r²SCAN (PAW, 480 eV). A barrier joins r²SCAN's Fermi level to the bulk's HSE06 band edges through the electrostatic potential in that middle, with spin–orbit coupling in the valence edge. It and the interface energy are means of the cell's two interfaces. The interface energy is against the bulk semiconductor and the strained contact, whose strain energy is the learned potential's, at the chemical potentials given, which are in the middle of any range that is left free, and against the pure element for any added atoms. That with no reservoir has each cell at the potentials that favour it least, of those that the two crystals allow with the difference between the two mixed elements held as given. A relaxation has settled once its forces are under 0.12 eV/Å and the next step promises under 0.03 eV, or once they are under 0.35 eV/Å and two steps have gained under 0.03 eV.", "check_against_measurements": {"summary": "The calculated electron barriers were compared with 84 published values, for cleanly laid metals and a few silicides on 16 semiconductors, and their difference between two semiconductors under one contact was 0.42 eV off (root mean square), or 0.38 eV without two partly finished cases. Diamond, SiC, GaN and ZnO were then set aside, as their barriers had been 0.6 to 1.2 eV off in separate checks of changing the contact, and on the other eleven it was 0.30 eV off, against 0.58 eV for predicting none, with barriers that were 0.16 eV too low on average, and nearly 0.4 eV on ZnS, ZnTe and CdTe. The difference between two contacts on one III–V crystal was worse than predicting none, and so was that between two nitrides or other such compounds on Si or Ge. On Ge, counting a later comparison, six of the seven contacts that were calculated under 0.35 eV measure 0.49 to 0.60. The ordered alloys, InAs, GaSb, AlSb, AlP, BP, BAs, BeTe, CdSe, the polar faces of CdS, compound contacts on any of these but Si and Ge, hole barriers, interface energies and the effect of changing the face are unchecked.", "properties": {"electron barrier": {"bar": "missed, with an error in a change of 0.42 eV, against a bar of 0.40 and 1.50 for predicting no change, once two partly finished cases are counted", "least_change_taken_as_resolved": "0.45 eV"}}, "failed": {"a barrier's change between two contacts on one III–V crystal": "an error in a change of 0.22 eV, against a bar of 0.40 and 0.17 for predicting no change", "a barrier's change between two nitrides or other such compounds on Si or Ge": "an error in a change of 0.36 eV, against a bar of 0.40 and 0.26 for predicting no change"}}, "notes": ["every interface is clean and at 0 K; the search lets the outer 3 to 4 Å of each crystal mix, which for a reactive metal can take up most or all of the contact, as that may be only 11 Å thick", "the search is short and can miss the lowest arrangement, and the barriers have no image lowering or band bending", "the k-mesh is shifted to leave out the zone's centre, so states at a band's very edge aren't sampled; a negative barrier means that the Fermi level lies in the band, and its size is rough", "VASP supplied the band edges' small steps from the k-mesh to the true extrema, and the spin–orbit shift", "the two mixed elements' chemical potentials differ as the energies of formation of AlSb and GaSb do, or as nearly as the contact allows", "AlGaSb₂ is an ordered crystal, which stands for the alloy with equal parts", "a parent compound's calculated gap is 0.2 to 0.4 eV too narrow, so this crystal's is probably narrower than the real alloy's"], "caution": "Some of these results are doubtful; see the notes after them.", "electron_barrier_eV": 0.02, "hole_barrier_eV": 0.83, "hse06_band_gap_eV": 0.85, "interface_energy_J_per_m2": -2.54, "interface_energy_with_no_reservoir_J_per_m2": -2.42, "values_are": "means over the cells", "cells_without_a_result": 0, "barrier_standard_error_eV": 0.14, "barrier_standard_error_is": "from the 0.14 eV by which such a contact's cells usually scatter", "chemical_potentials_against_the_elements_eV": {"Al": -0.3, "Ga": -0.23, "Sb": -0.23, "Ca": 0.0}, "cells": [{"contact_face": "(110)", "contact_strains_percent": [-4.1, -4.3], "area_angstrom2": 80.4, "formula": "Al18Ca27Ga19Sb42", "electron_barrier_eV": 0.02, "hole_barrier_eV": 0.83, "interface_energy_J_per_m2": -2.54, "rough_electron_barriers_at_the_semiconductors_upper_and_lower_faces_from_the_field_in_its_middle_eV": [-0.04, 0.08], "depth_of_the_deepest_atom_whose_bonding_differs_from_the_bulks_angstrom": 4.5, "k_mesh": [4, 4, 1], "largest_force_eV_per_angstrom": 0.07, "relaxation_settled": true, "thickest_mixed_layer_angstrom": 7.6, "contact_atoms": 27, "contact_atoms_over_3.6_angstrom_from_the_semiconductors": 0, "structure_from_the_learned_potential": {"lattice_angstrom": [[4.358, 6.152, 0.0], [-8.716, 6.152, 0.0], [-2.452, -0.332, 40.362]], "species": ["Ga", "Sb", "Sb", "Sb", "Ca", "Sb", "Sb", "Ca", "Ca", "Ca", "Ca", "Ca", "Al", "Al", "Ga", "Sb", "Al", "Sb", "Sb", "Sb", "Sb", "Ga", "Ga", "Sb", "Ga", "Sb", "Al", "Sb", "Al", "Sb", "Al", "Ga", "Sb", "Ga", "Sb", "Ga", "Sb", "Sb", "Al", "Sb", "Al", "Sb", "Al", "Ga", "Sb", "Ga", "Sb", "Ga", "Sb", "Sb", "Al", "Sb", "Al", "Sb", "Al", "Ga", "Sb", "Ga", "Sb", "Ga", "Sb", "Sb", "Sb", "Al", "Al", "Al", "Sb", "Ga", "Sb", "Sb", "Ga", "Ga", "Sb", "Al", "Al", "Sb", "Sb", "Sb", "Al", "Ca", "Sb", "Sb", "Ca", "Ca", "Ca", "Ca", "Ca", "Sb", "Ca", "Ga", "Sb", "Ca", "Ga", "Ca", "Ca", "Ca", "Ca", "Ca", "Ca", "Ca", "Ca", "Ca", "Ca", "Ca", "Ca", "Ca"], "cartesian_positions_angstrom": [[-0.461, 6.773, -19.155], [-5.812, 5.258, -17.718], [1.411, 4.401, -14.845], [-3.031, 7.528, -14.63], [-1.256, 10.295, -14.395], [-7.95, 6.022, -13.716], [-3.051, 2.887, -13.143], [0.059, 2.74, -12.586], [-4.51, 9.361, -12.492], [2.016, 6.092, -12.126], [-2.476, 6.222, -11.734], [-6.686, 6.256, -10.891], [-2.36, 3.032, -10.223], [-2.357, 9.082, -10.128], [-0.538, 1.259, -10.026], [-0.185, 4.847, -10.018], [1.846, 3.002, -9.987], [-4.461, 4.569, -9.802], [-4.671, 10.776, -9.61], [-2.223, 7.758, -7.711], [-2.208, 1.616, -7.702], [-4.314, 6.115, -7.624], [-0.058, 6.188, -7.65], [-6.488, 7.71, -7.66], [0.014, 0.098, -7.478], [-4.358, 4.62, -5.448], [-2.179, 9.228, -5.448], [-4.358, 10.772, -5.448], [2.179, 3.076, -5.448], [0.0, 4.62, -5.448], [-2.179, 3.076, -5.448], [-4.358, 6.152, -3.269], [-2.179, 7.684, -3.269], [4.358, 6.152, -3.269], [-6.537, 7.684, -3.269], [0.0, 6.152, -3.269], [2.179, 7.684, -3.269], [-4.358, 4.62, -1.09], [-2.179, 9.228, -1.09], [-4.358, 10.772, -1.09], [2.179, 3.076, -1.09], [0.0, 4.62, -1.09], [-2.179, 3.076, -1.09], [-4.358, 6.152, 1.09], [-2.179, 7.684, 1.09], [4.358, 6.152, 1.09], [-6.537, 7.684, 1.09], [0.0, 6.152, 1.09], [2.179, 7.684, 1.09], [-4.358, 4.62, 3.269], [-2.179, 9.228, 3.269], [-4.358, 10.772, 3.269], [2.179, 3.076, 3.269], [0.0, 4.62, 3.269], [-2.179, 3.076, 3.269], [-4.358, 6.152, 5.448], [-2.179, 7.684, 5.448], [4.358, 6.152, 5.448], [-6.537, 7.684, 5.448], [0.0, 6.152, 5.448], [2.179, 7.684, 5.448], [-4.365, 10.671, 7.536], [0.002, 4.644, 7.649], [-2.158, 3.082, 7.62], [2.125, 3.064, 7.606], [-2.134, 9.203, 7.655], [-4.342, 4.626, 7.65], [-4.4, 12.129, 9.687], [-6.579, 7.613, 9.74], [2.122, 7.707, 9.824], [-0.04, 6.131, 9.863], [-4.296, 6.231, 9.781], [-2.095, 7.768, 9.917], [-2.335, 3.344, 11.996], [-6.502, 9.321, 11.812], [0.008, 4.738, 12.13], [-4.19, 10.591, 12.008], [-4.398, 4.96, 12.085], [-1.805, 9.029, 12.344], [-0.194, 1.308, 12.246], [1.933, 7.988, 14.243], [-6.809, 8.086, 14.245], [2.381, 4.968, 14.504], [-3.82, 7.454, 13.998], [-1.215, 4.506, 15.277], [-6.542, 5.031, 14.629], [-0.948, 1.079, 17.01], [-3.982, 5.556, 16.556], [-0.28, 8.35, 16.179], [0.209, 3.512, 18.652], [-3.889, 10.52, 17.265], [-6.164, 8.469, 17.073], [0.932, 5.542, 17.45], [-2.728, 3.955, 19.037], [0.055, 1.332, 20.753], [-5.899, 5.435, 19.102], [0.212, 6.351, 20.268], [-2.863, 7.737, 18.528], [-5.611, 9.939, 20.198], [-1.635, 9.126, 21.797], [-5.473, 6.905, 22.657], [-1.81, 3.937, 22.461], [-1.98, 6.99, 24.701], [1.808, 4.451, 23.888], [-4.316, 4.245, 25.03], [0.046, 1.183, 24.662]]}, "structure_relaxed_in_r2scan": {"lattice_angstrom": [[4.358, 6.152, 0.0], [-8.716, 6.152, 0.0], [-2.275, -0.306, 40.017]], "species": ["Ga", "Sb", "Sb", "Sb", "Ca", "Sb", "Sb", "Ca", "Ca", "Ca", "Ca", "Ca", "Al", "Al", "Ga", "Sb", "Al", "Sb", "Sb", "Sb", "Sb", "Ga", "Ga", "Sb", "Ga", "Sb", "Al", "Sb", "Al", "Sb", "Al", "Ga", "Sb", "Ga", "Sb", "Ga", "Sb", "Sb", "Al", "Sb", "Al", "Sb", "Al", "Ga", "Sb", "Ga", "Sb", "Ga", "Sb", "Sb", "Al", "Sb", "Al", "Sb", "Al", "Ga", "Sb", "Ga", "Sb", "Ga", "Sb", "Sb", "Sb", "Al", "Al", "Al", "Sb", "Ga", "Sb", "Sb", "Ga", "Ga", "Sb", "Al", "Al", "Sb", "Sb", "Sb", "Al", "Ca", "Sb", "Sb", "Ca", "Ca", "Ca", "Ca", "Ca", "Sb", "Ca", "Ga", "Sb", "Ca", "Ga", "Ca", "Ca", "Ca", "Ca", "Ca", "Ca", "Ca", "Ca", "Ca", "Ca", "Ca", "Ca", "Ca"], "cartesian_positions_angstrom": [[-0.24, 6.583, -18.416], [-5.733, 5.209, -17.851], [1.758, 4.507, -14.634], [-3.189, 7.823, -14.719], [-1.153, 10.273, -14.524], [-7.887, 6.168, -13.711], [-2.731, 3.303, -13.58], [0.202, 2.932, -12.595], [-4.629, 9.514, -12.527], [2.162, 6.349, -11.94], [-2.653, 6.373, -11.903], [-6.912, 6.427, -10.785], [-2.567, 3.279, -10.807], [-2.466, 9.084, -10.085], [-0.65, 1.948, -9.858], [-0.266, 4.997, -10.097], [1.88, 3.138, -9.969], [-4.61, 4.675, -9.914], [-4.676, 10.81, -9.601], [-2.247, 7.768, -7.687], [-2.19, 1.583, -7.646], [-4.351, 6.125, -7.647], [-0.086, 6.203, -7.661], [-6.541, 7.726, -7.671], [-0.027, 0.071, -7.48], [-4.358, 4.62, -5.448], [-2.179, 9.228, -5.448], [-4.358, 10.772, -5.448], [2.179, 3.076, -5.448], [0.0, 4.62, -5.448], [-2.179, 3.076, -5.448], [-4.358, 6.152, -3.269], [-2.179, 7.684, -3.269], [4.358, 6.152, -3.269], [-6.537, 7.684, -3.269], [0.0, 6.152, -3.269], [2.179, 7.684, -3.269], [-4.358, 4.62, -1.09], [-2.179, 9.228, -1.09], [-4.358, 10.772, -1.09], [2.179, 3.076, -1.09], [0.0, 4.62, -1.09], [-2.179, 3.076, -1.09], [-4.358, 6.152, 1.09], [-2.179, 7.684, 1.09], [4.358, 6.152, 1.09], [-6.537, 7.684, 1.09], [0.0, 6.152, 1.09], [2.179, 7.684, 1.09], [-4.358, 4.62, 3.269], [-2.179, 9.228, 3.269], [-4.358, 10.772, 3.269], [2.179, 3.076, 3.269], [0.0, 4.62, 3.269], [-2.179, 3.076, 3.269], [-4.358, 6.152, 5.448], [-2.179, 7.684, 5.448], [4.358, 6.152, 5.448], [-6.537, 7.684, 5.448], [0.0, 6.152, 5.448], [2.179, 7.684, 5.448], [-4.406, 10.697, 7.565], [-0.048, 4.648, 7.654], [-2.205, 3.074, 7.634], [2.082, 3.068, 7.611], [-2.165, 9.216, 7.648], [-4.371, 4.645, 7.636], [-4.479, 12.166, 9.719], [-6.65, 7.626, 9.746], [2.056, 7.715, 9.85], [-0.089, 6.104, 9.9], [-4.388, 6.207, 9.796], [-2.187, 7.726, 9.855], [-2.463, 3.306, 12.045], [-6.585, 9.256, 11.855], [-0.077, 4.677, 12.163], [-4.303, 10.593, 11.975], [-4.472, 4.961, 12.102], [-1.972, 9.056, 12.212], [-0.34, 1.279, 12.37], [1.699, 7.952, 14.271], [-6.853, 7.982, 14.242], [2.296, 4.868, 14.593], [-3.796, 7.536, 14.293], [-1.262, 4.402, 15.542], [-6.476, 4.944, 14.576], [-0.959, 0.989, 16.916], [-4.049, 5.514, 16.692], [-0.265, 8.359, 16.577], [0.011, 3.462, 18.379], [-3.909, 10.173, 16.948], [-6.236, 8.13, 17.145], [1.004, 5.5, 17.436], [-2.749, 3.995, 19.268], [0.138, 1.344, 20.419], [-6.157, 5.007, 19.022], [0.213, 6.496, 20.159], [-3.119, 7.633, 18.915], [-5.921, 10.236, 19.819], [-1.308, 9.083, 21.994], [-5.284, 7.17, 22.11], [-1.209, 3.834, 22.359], [0.41, 7.042, 24.363], [2.296, 4.157, 23.657], [-3.43, 5.245, 24.594], [0.257, 1.201, 24.266]]}}], "notes_on_the_results": {"notes": ["in cell 1 the two interfaces together are rich in the semiconductor's anions, as the search could choose among a face's endings and add atoms; a real contact with fewer to draw on could have another barrier", "in cell 1 none of the contact's atoms is clear of the semiconductor's, so the Fermi level is the reacted layer's, which needn't be a metal", "at electron barriers under 0.15 eV the Fermi level is inside r²SCAN's own conduction band, whose electrons may hold the barrier up", "in its cell the two crystals have mixed, so the interface isn't abrupt: the barrier there is that of the mixed layer found, and not of the contact's own crystal and face, and the interface energy includes the heat of that reaction, as far as this thin cell and short search let it go", "the search could add or remove atoms at the chemical potentials given, as if from a reservoir, and the interface energy includes what that gained; had the two crystals been their only source, with pure elements left over or the alloy's proportions shifted, the same cells would give −2.42 J/m², or less if those elements reacted in turn", "in cell 1 the thin contact has sheared, changed its structure or lost its order, as most atoms in its middle have left its crystal's sites, and the interface energy includes what that gained"]}, "run_times": ["structure search with the learned potential PET-MAD, 2 runs (106 to 138 atoms): 529 to 854 s each on 16 vCPUs (AMD EPYC).", "r²SCAN relaxation in our DFT code (106 atoms): 515 s on 16 vCPUs (AMD EPYC).", "r²SCAN single point in our DFT code (106 atoms): 661 s on 16 vCPUs (AMD EPYC)."]}